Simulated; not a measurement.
{"formula": "LaCo2AsN", "space_group": "Cmcm", "property": "magnetic ground state among collinear orders", "method": {"name": "r²SCAN", "program": "dft", "known_error": "On metals of V to Ni other than oxides and halides in our tests, it told rightly whether a magnet has a net moment or is an antiferromagnet in 82 of 96, made strong magnets' net moments 14% too large on average, and gave moments to 13 of 22 that have no magnetic order."}, "notes": ["The moments are spins alone, and a site's is that within a sphere whose radius is about 0.4 of its atom's shortest bond.", "r²SCAN can give a metal moments that are too large, or that the real one lacks, and can choose the wrong order.", "r²SCAN puts the magnetic metals Cr, Fe and Co too low in energy beside many of their compounds, so this crystal's energy above the hull may be too high."], "caution": "Some of these results are doubtful; see the notes after them.", "structure": {"cell": {"a": 3.768, "b": 11.084, "c": 7.001}, "sites": [["La", "4c", 0, 0.4581, 0.25], ["Co", "8f", 0, 0.1671, 0.0522], ["As", "4c", 0, 0.7306, 0.25], ["N", "4a", 0, 0, 0]], "relaxed_in": "r²SCAN", "starting_structure": "a calculated one from the Materials Project"}, "values": {"magnetic_order": "antiferromagnetic", "kind_of_order_is_decided_in_this_method": true, "net_moment_μB_per_formula_unit": 0.0, "site_moments_μB": {"Co": [1.43, -1.43], "N": [0.23, -0.23]}, "list_of_orders": [{"order": "the ground state's order (spins opposed in all of the Co–Co pairs at 2.66 Å, none at 2.79 Å and none at 3.75 Å)", "energy_meV_per_magnetic_atom": -12.4}, {"order": "parallel spins", "energy_meV_per_magnetic_atom": 0}, {"order": "spins opposed in none of the Co–Co pairs at 2.66 Å, half at 2.79 Å and none at 3.75 Å", "energy_meV_per_magnetic_atom": 11.7}, {"order": "spins opposed in all of the Co–Co pairs at 2.66 Å, half at 2.79 Å and none at 3.75 Å", "energy_meV_per_magnetic_atom": 15.4}, {"order": "spins opposed in none of the Co–Co pairs at 2.66 Å, none at 2.79 Å and all at 3.75 Å", "energy_meV_per_magnetic_atom": 30}]}, "ground_state": {"method": "r²SCAN", "program": "dft", "energy_above_hull_meV_per_atom": 19}, "notes_on_the_results": {"notes": ["By their coarse meshes of k-points, the list's energies can be several meV off.", "Spins are parallel out to 2.73 Å, and opposed in all of the Co–Co pairs at 2.77 Å and in none at 3.77 Å. The pairs that N bridges at over 140° are Co–N–Co at 3.78 Å (180°), all parallel.", "This is the lowest state found from 14 collinear starts. The list's distances and energies, per Co, are from rougher runs with fewer k-points, on the structure relaxed from parallel spins. With the two compared states relaxed and with the full k-points, this state lies 20 meV per Co below parallel spins. The list leaves out further states, from +28 up."]}}